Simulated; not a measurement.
{"formula": "UBi2", "space_group": "P4/nmm", "property": "plasma frequency and Fermi velocity", "method": {"name": "r²SCAN+rVV10", "program": "The DFT code and BoltzTraP2 26.3.1", "known_error": "In our tests on 28 metals, its plasma frequencies missed the measured ones by 13% in the median and were mostly too high, most of all in the magnets Fe and FeSn, at 1.7 and 2.6 times the measured."}, "notes": ["BoltzTraP2 interpolated the bands from 8442 irreducible k-points. The sums over the Fermi surface are at 300 K, without spin–orbit coupling, averaged over magnetic domains. The plasma frequency is Drude's, unscreened. All electrons are taken to have one mean free path λ, which isn't calculated. Correlations that make electrons heavier are left out.", "In reality an actinide's 5f bands are much changed by spin–orbit coupling and by correlation, which are left out, so these figures are only a rough guide wherever those bands reach the Fermi level.", "These are the figures of the magnetic order that is given, and can change much with that order.", "The remaining notes are on the crystal's structure and ground state.", "A partly filled 5f shell has several states in r²SCAN, and a calculation can end in one that is up to 0.1 eV per atom above the lowest, with another gap and another ranking of the magnetic orders. In our tests, r²SCAN's volumes for metals with moments on uranium ran from 4% too small to 7% too large.", "DFT can miss strong correlation in the 5f bands of uranium, so the real states at the Fermi level may be quite different.", "r²SCAN+rVV10 can give a metal moments that are too large, or that the real one lacks, and can choose the wrong order."], "caution": "The crystal's structure or ground state is in some doubt; see the notes after the results.", "structure": {"origin_choice": 2, "cell": {"a": 4.475, "c": 9.093}, "sites": [["U", "2c", 0.25, 0.25, 0.2848], ["Bi", "2a", 0.75, 0.25, 0], ["Bi", "2c", 0.25, 0.25, 0.6431]], "relaxed_in": "r²SCAN+rVV10", "starting_structure": "a measured one from the Crystallography Open Database"}, "values": {"plasma_frequency_eV": 2.82, "rms_fermi_velocity_1e5_m_per_s": 3.89, "resistivity_times_mean_free_path_1e-16_ohm_m2": 28.0, "lowest_plasma_frequency_eV": 1.4, "highest_plasma_frequency_eV": 3.31, "resistivity_times_mean_free_path_along_best_axis_1e-16_ohm_m2": 20.8, "resistivity_times_mean_free_path_along_worst_axis_1e-16_ohm_m2": 91.2}, "ground_state": {"method": "r²SCAN+rVV10", "program": "dft", "energy_above_hull_meV_per_atom": 0, "magnetic_order": "antiferromagnetic"}, "notes_on_the_results": {"notes": ["The plasma frequency is 3.31 eV in the ab plane and 1.40 along c, with a root mean square of 2.82. On their own k-mesh, these sums have 0.61 states per eV and atom at the Fermi level.", "The resistivity times λ is 20.8 × 10⁻¹⁶ Ω m² in the ab plane and 91.2 along c, with a harmonic mean of 28.0.", "The remaining notes are on the crystal's structure and ground state.", "The ground state's moments on uranium are the spins alone, without the orbital moments that spin–orbit coupling brings. The real moments on uranium, and their order, may be quite different, and in many such metals they vanish.", "In its magnetic order, a distortion strains the crystal by up to 1.7% and shifts atoms by up to 0.02 Å, which is averaged out in the structure that is given."]}, "run_times": {"this_property": ["r²SCAN+rVV10 single point with band energies, 27 runs (12 atoms, 252 k-points, spin-polarised): from 3.6 min (bands at 64 k-points) to 24 min (bands at 621 k-points) on 16 vCPUs (AMD EPYC), summing to 3.8 h.", "BoltzTraP2, band interpolation and Boltzmann transport, 5 runs (12 atoms): from 3 s (18 bands, 64 irreducible k-points) to 63 s (20 bands, 3,102 irreducible k-points) on 4 vCPUs, summing to 89 s.", "BoltzTraP2, band interpolation and Boltzmann transport (12 atoms, 20 bands, 8,442 irreducible k-points): 4.5 min on 32 vCPUs (AMD EPYC).", "Together these used 64 vCPU-hours."]}}